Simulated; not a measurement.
{"formula": "MgHgSe2", "space_group": "R3m", "property": "Seebeck coefficient against doping and temperature", "of": {"carriers": "electrons"}, "method": {"name": "Boltzmann equation at a constant relaxation time, on r²SCAN's bands with spin–orbit coupling and without rVV10", "program": "The DFT code and BoltzTraP2 26.3.1", "known_error": "In our tests on 18 doped crystals with gaps under 1 eV in r²SCAN, it missed 76 measured coefficients by 24 μV/K in the median, and nine in ten by under 100."}, "notes": ["BoltzTraP2 interpolated the bands from 134 k-points that symmetry leaves distinct, and misses further points near the edges by about 1 meV.", "The undoped values hang on the gap, and the coefficient above all on the assumption that electrons and holes have the same relaxation time. At 300 and 600 K they hold only for a perfect crystal, since a real one's defects can outnumber so few carriers. At 300 K the coefficient can be tens of μV/K off, since the sums count no state over 18 kT from the Fermi level.", "Each mass is that of one parabolic band with as many electrons and the same conductivity or Seebeck coefficient. Those are of the electrons alone, and count the undoped crystal's own among them.", "The values without an axis are for grains of all orientations side by side.", "While one sign of carrier conducts, the coefficient depends on how the relaxation time changes with energy, and not on its length. The second set of values has scattering in proportion to the density of states, which in doped crystals missed measurements by more, nearly always falling short, and sometimes had the wrong sign.", "The highest power factor is sought among the dopings of 10¹⁷ to 10²¹ per cm³ that give the coefficient the carriers' own sign, and leave the Fermi level within 0.5 eV of the gap.", "Doping only moves the Fermi level in the static crystal's bands, which is crude at 10²¹ per cm³. Phonon drag and polarons are left out, and whether the crystal can be so doped or so heated isn't calculated.", "The remaining notes are on the crystal's structure and ground state.", "Without spin–orbit coupling, a narrow gap in r²SCAN+rVV10 of a compound of Sb, Te, Hg or Tl can be too wide as well as too narrow."], "caution": "Some of these results are doubtful; see the notes after them.", "structure": {"cell": {"a": 4.284, "c": 20.745}, "sites": [["Mg", "3a", 0, 0, 0], ["Hg", "3a", 0, 0, 0.4967], ["Se", "3a", 0, 0, 0.3684], ["Se", "3a", 0, 0, 0.876]], "relaxed_in": "r²SCAN+rVV10", "starting_structure": "a calculated one from the Alexandria database"}, "values": {"net_doping_per_cm3": [1e+18, 1e+19, 1e+20, 1e+21], "seebeck_coefficient_microvolt_per_K": {"300 K": [-187, -61, null, null], "600 K": [-278, -117, null, null], "900 K": [-291, -163, null, null]}, "seebeck_coefficient_with_scattering_by_density_of_states_microvolt_per_K": {"300 K": [-134, -25, null, null], "600 K": [-214, -60, null, null], "900 K": [-247, -95, null, null]}, "seebeck_coefficient_by_axis_microvolt_per_K": {"a": {"300 K": [-187, -61, null, null], "600 K": [-277, -116, null, null], "900 K": [-284, -162, null, null]}, "c": {"300 K": [-188, -62, null, null], "600 K": [-280, -119, null, null], "900 K": [-313, -165, null, null]}}, "conductivity_over_relaxation_time_1e18_per_ohm_m_s": {"300 K": [0.3, 2.4, null, null], "600 K": [0.26, 2.2, null, null], "900 K": [0.3, 2.1, null, null]}, "conductivity_over_relaxation_time_by_axis_1e18_per_ohm_m_s": {"a": {"300 K": [0.34, 2.7, null, null], "600 K": [0.3, 2.6, null, null], "900 K": [0.35, 2.4, null, null]}, "c": {"300 K": [0.21, 1.7, null, null], "600 K": [0.19, 1.6, null, null], "900 K": [0.21, 1.5, null, null]}}, "undoped_seebeck_coefficient_microvolt_per_K": {"300 K": -741, "600 K": -389, "900 K": -262}, "undoped_seebeck_coefficient_with_scattering_by_density_of_states_microvolt_per_K": {"300 K": -974, "600 K": -476, "900 K": -307}, "undoped_seebeck_coefficient_by_axis_microvolt_per_K": {"a": {"300 K": -681, "600 K": -358, "900 K": -238}, "c": {"300 K": -970, "600 K": -501, "900 K": -346}}, "undoped_conductivity_over_relaxation_time_1e18_per_ohm_m_s": {"300 K": 1.3e-05, "600 K": 0.013, "900 K": 0.16}, "undoped_conductivity_over_relaxation_time_by_axis_1e18_per_ohm_m_s": {"a": {"300 K": 1.6e-05, "600 K": 0.015, "900 K": 0.18}, "c": {"300 K": 8.5e-06, "600 K": 0.0083, "900 K": 0.1}}, "undoped_carriers_of_each_sign_per_cm3": {"300 K": 38000000000000.0, "600 K": 4.2e+16, "900 K": 6e+17}, "fermi_level_above_the_conduction_band_bottom_eV": {"300 K": [0.02, 0.17, null, null], "600 K": [-0.03, 0.15, null, null], "900 K": [-0.09, 0.12, null, null]}, "conductivity_mass_in_electron_masses": {"300 K": [0.094, 0.12, null, null], "600 K": [0.11, 0.13, null, null], "900 K": [0.12, 0.14, null, null]}, "seebeck_mass_in_electron_masses": {"300 K": [0.086, 0.097, null, null], "600 K": [0.092, 0.1, null, null], "900 K": [0.1, 0.11, null, null]}, "highest_power_factor_over_relaxation_time_1e10_W_per_m_K2_s": {"300 K": 1.1, "600 K": 3.1, "900 K": 5.7}, "doping_at_that_power_factor_per_cm3": {"300 K": 2e+18, "600 K": 8e+18, "900 K": 2e+19}, "seebeck_coefficient_at_that_power_factor_microvolt_per_K": {"300 K": -132, "600 K": -132, "900 K": -129}, "gap_of_these_bands_eV": 0.58}, "ground_state": {"method": "r²SCAN+rVV10", "program": "dft", "energy_above_hull_meV_per_atom": 36, "magnetic_order": "none"}, "notes_on_the_results": {"notes": ["The undoped crystal's own electrons and holes change the coefficient by 10 μV/K or more up to 10¹⁸ per cm³ at 900 K, and the second set's often at heavier doping and lower temperature too. Those values hang on the gap, and on giving electrons and holes the same relaxation time. r²SCAN usually makes a gap too narrow. HSE06 gives these bands a gap of 1.00 eV.", "The bands have a gap of 0.58 eV, against a gap of 0.67 eV without spin–orbit coupling.", "Within 0.3 eV of their bottom, the conduction bands have minima at Γ (one valley).", "A null Seebeck coefficient at one doping is where the Fermi level would lie over 0.5 eV beyond the gap, which wasn't calculated."]}, "run_times": {"this_property": ["r²SCAN single point, 2 runs (4 atoms): 5 s (108 k-points) and 9 s (392 k-points) on 4 vCPUs (AMD EPYC).", "r²SCAN single point with band energies, 4 runs (4 atoms, 242 k-points): from 7 s (bands at 12 k-points) to 20 s (bands at 150 k-points) on 4 vCPUs (AMD EPYC), summing to 45 s.", "r²SCAN+SOC single point with band energies, 4 runs (4 atoms, 196 k-points): from 22 s (bands at 12 k-points) to 32 s (bands at 42 k-points) on 4 vCPUs (AMD EPYC), summing to 1.9 min.", "BoltzTraP2, band interpolation and Boltzmann transport (4 atoms, 8 bands, 134 irreducible k-points): 22 s on 4 vCPUs (AMD EPYC).", "BoltzTraP2, band interpolation and search for valleys (4 atoms, 8 bands, 134 irreducible k-points): 20 s on 4 vCPUs (AMD EPYC).", "Together these used 14 vCPU-minutes."]}}